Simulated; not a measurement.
{"formula": "BaCo2GeP", "space_group": "I4mm", "property": "relaxed structure and formation energy", "method": {"name": "r²SCAN", "program": "dft", "known_error": "On compounds other than oxides and halides in our tests, it missed measured formation enthalpies by 0.06 eV per atom and volumes by 1.6% on average. Its competing phases and elements may have used any of our builds. Put on one zero, their energies agreed within 0.13 meV per atom in nine of ten, but about one magnetic run in fifty ended in another state."}, "notes": ["A learned potential took the relaxation's first steps, and DFT finished it. No distortion of lower symmetry was looked for, except any that an order of spins or orbitals brings, so the crystal may be unstable against one.", "The hull is built from a list of measured and predicted phases of these elements, in the same method. Most of those were relaxed by a learned potential and then loosely by DFT, which in a few left the potential's cell as it was.", "In our tests the cohesive energies of 22 transition metals missed by 0.4 eV per atom on average, and a compound carries its elements' errors in proportion.", "The states at the Fermi level are averaged over about 0.1 eV.", "Our list of phases has no other structure of this formula, so none was compared.", "r²SCAN puts the magnetic metals Cr, Fe and Co too low in energy beside many of their compounds, so one that has been made can seem unstable, most of all where that element is among its competing phases. In our tests, the formation energies of CoSb, Co₂P, Zr₂Co, HfCo₂, FeGe, FeSi and Cr₃Si lay about 0.1 to 0.2 eV per atom above measured ones, but those of Pt's alloys with Cr or Fe (CrPt₃, FePt, FePt₃ and Fe₃Pt) lay about as far below."], "values": {"formation_energy_eV_per_atom": -0.604, "energy_above_hull_meV_per_atom": 15, "cohesive_energy_eV_per_atom": 4.35, "band_gap_eV": 0.0, "states_at_fermi_level_per_eV_per_atom": 0.41, "unenhanced_sommerfeld_coefficient_mJ_per_K2_per_mol_of_atoms": 0.97, "density_g_per_cm3": 6.41, "volume_Å3_per_atom": 18.59, "magnetic_order": "none", "dimensions_of_bonding": 3, "is_polar": true, "nearest_neighbours_Å": {"Co–P": 2.17, "Co–Ge": 2.32, "Ba–P": 3.33}, "neighbours": {"Ba": "4 P at 3.33 Å and 4 Ge at 3.40 Å", "Co": "2 P at 2.17 Å, 2 Ge at 2.32 Å and 4 Co at 2.68 Å", "Ge": "4 Co at 2.32 Å and 4 Ba at 3.40 Å", "P": "4 Co at 2.17 Å and 4 Ba at 3.33 Å [PCo₄Ba₄ square antiprism]"}, "shortest_distances_of_other_pairs_Å": {"Ba–Co": 3.59, "Ba–Ba": 3.78, "Ge–Ge": 3.78}, "lowest_mixture_of_other_formulas": [{"formula": "BaCo2P2", "space_group": "I4/mmm", "share_of_atoms": 0.5, "formation_energy_eV_per_atom": -0.859, "structure_is_by_analogy": true}, {"formula": "BaGe2", "space_group": "Pnma", "share_of_atoms": 0.3, "formation_energy_eV_per_atom": -0.631, "structure_is_from": "the Materials Project"}, {"formula": "Co", "share_of_atoms": 0.2}], "energy_above_that_mixture_meV_per_atom": 15}, "structure": {"cell": {"a": 3.783, "c": 12.987}, "sites": [["Ba", "2a", 0, 0, 0], ["Co", "4b", 0, 0.5, 0.2346], ["Ge", "2a", 0, 0, 0.3383], ["P", "2a", 0, 0, 0.6525]], "relaxed_in": "r²SCAN", "before_relaxation": {"source": "a calculated one from the Open Quantum Materials Database", "space_group": "I4mm", "cell": {"a": 3.85, "c": 12.805}, "sites": [["Ba", "2a", 0, 0, 0], ["Co", "4b", 0, 0.5, 0.235], ["Ge", "2a", 0, 0, 0.34], ["P", "2a", 0, 0, 0.6523]]}}, "notes_on_the_results": {"notes": ["Through its 4 P, Ba shares edges with 4 Ba, and corners with 4 Ba (Ba–P–Ba 107°). That count leaves out Co and Ge.", "The formation energy is relative to bcc Ba, ferromagnetic fcc Co (lower in r²SCAN than its usual form), diamond Ge and black P (measured enthalpies usually start from red P or else from white P, which lies higher).", "The relaxed crystal is itself among the listed phases, one from OQMD.", "No lower state came from starting with parallel or opposed spins."]}, "run_times": {"relaxation_and_ground_state": ["The learned potential PET-OMat, first guess at the structure, which DFT may not use (5 atoms): 7 s on 4 vCPUs (AMD EPYC).", "r²SCAN single point, 11 runs: from 6 s (5 atoms, 512 k-points, light settings) to 40 s (10 atoms, 256 k-points, spin-polarised, light settings) on 4 vCPUs (AMD EPYC), summing to 3.1 min.", "r²SCAN single point (10 atoms, 288 k-points, spin-polarised, light settings): 17 s on 16 vCPUs (AMD EPYC).", "r²SCAN relaxation (5 atoms, 400 k-points, 5 steps): 16 s on 4 vCPUs (AMD EPYC).", "r²SCAN single point with band energies (5 atoms, 512 k-points, bands at 210 k-points): 24 s on 4 vCPUs (AMD EPYC).", "Together these used 20 vCPU-minutes."]}}